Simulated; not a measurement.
{"material": "amorphous Si₇₆Ga₂₄ oxide", "nominal_atomic_percent": {"Ga": 8.33, "O": 65.28, "Si": 26.39}, "how_its_cells_were_made": "The learned potential PET-MAD-S 1.6 cooled 6 melts of about 98 atoms (starting temperature 4100 to 4500 K) at 90 to 98 K/ps, with its pressure corrected to DFT's, to 45% of their starting temperature, and then to 300 K in a few ps. VASP, in r²SCAN+rVV10 without spin, then relaxed each glass's atoms and volume at 0 K. Springs kept the hot anions from pairing. So fast a quench leaves more disorder than a real glass has, and the composition may really crystallise or unmix.", "cell": "Number 3 of 6. One cell's values scatter about the glass's.", "atoms_in_the_cell": {"Ga": 8, "O": 64, "Si": 26}, "structure": {"method": "A learned potential's quench, last relaxed in r²SCAN+rVV10 by our DFT code.", "cubic_cell_side_angstrom": 11.29, "positions_angstrom": {"Ga": [[5.7, 9.82, 9.86], [5.46, 2.98, 0.72], [5.36, 6.97, 5.91], [11.01, 9.78, 4.74], [1.88, 1.77, 7.85], [7.35, 7.07, 10.54], [6.39, 3.58, 4.89], [8.32, 4.03, 10.54]], "O": [[8.62, 7.72, 0.33], [10.57, 0.68, 9.32], [2.34, 7.35, 8.84], [9.14, 5.43, 6.23], [4.8, 1.86, 2.0], [6.95, 3.52, 3.18], [10.3, 5.31, 8.56], [8.98, 9.23, 7.05], [0.38, 4.89, 6.35], [3.57, 0.15, 10.7], [4.02, 7.14, 6.97], [4.64, 8.57, 9.13], [9.29, 2.9, 9.6], [7.29, 8.54, 9.31], [3.97, 5.58, 10.0], [2.35, 2.42, 1.12], [10.78, 7.35, 10.18], [5.98, 9.69, 0.35], [6.73, 9.93, 7.08], [1.24, 5.36, 10.06], [9.95, 9.79, 10.45], [8.81, 1.64, 2.43], [8.78, 0.53, 6.35], [9.87, 3.05, 7.04], [2.63, 9.18, 0.43], [7.55, 2.76, 5.94], [5.7, 0.18, 9.25], [10.34, 11.09, 3.78], [5.73, 7.12, 0.36], [4.38, 8.46, 2.22], [1.72, 7.92, 2.61], [3.52, 1.55, 8.46], [2.85, 9.52, 7.39], [7.43, 3.14, 0.68], [7.85, 9.89, 4.68], [2.75, 0.06, 1.93], [0.16, 1.76, 2.5], [5.73, 8.24, 4.75], [0.67, 2.8, 8.76], [5.02, 2.45, 10.38], [1.25, 0.37, 6.95], [9.26, 4.23, 2.17], [6.48, 5.46, 5.49], [6.98, 8.52, 2.48], [10.77, 6.38, 2.19], [7.39, 5.41, 9.93], [2.6, 4.92, 7.82], [10.95, 8.7, 1.21], [9.92, 2.23, 4.66], [11.2, 2.38, 11.25], [0.97, 11.07, 11.14], [5.01, 4.7, 1.04], [10.71, 8.29, 3.86], [2.79, 2.16, 3.71], [10.11, 5.06, 11.19], [0.52, 9.3, 6.2], [2.74, 4.72, 5.02], [0.72, 9.83, 8.82], [2.2, 2.85, 6.27], [7.23, 7.21, 7.03], [4.76, 3.01, 5.26], [8.16, 7.27, 4.54], [3.17, 6.63, 0.88], [0.6, 4.19, 1.68]], "Si": [[1.33, 10.11, 7.34], [2.56, 5.79, 9.2], [10.98, 5.79, 9.95], [2.93, 8.07, 1.57], [0.76, 2.63, 1.28], [5.77, 8.52, 1.4], [0.09, 7.84, 2.5], [1.93, 4.51, 6.43], [10.02, 8.38, 11.22], [10.52, 4.98, 1.53], [8.11, 3.09, 2.2], [2.48, 10.79, 0.4], [7.9, 6.29, 5.79], [10.75, 2.24, 9.69], [8.08, 10.39, 6.22], [10.14, 1.32, 3.34], [4.46, 1.13, 9.68], [7.58, 8.67, 7.73], [10.26, 4.61, 7.1], [3.5, 8.22, 8.08], [9.0, 2.14, 6.0], [3.25, 1.6, 2.22], [7.17, 8.51, 4.08], [11.22, 10.65, 9.95], [3.22, 3.11, 4.92], [4.46, 5.92, 0.22]]}}, "density": {"method": "The volume that VASP's r²SCAN+rVV10 gave after the learned potential's quench.", "known_error": "It was 4% from the measured density (root mean square) in 45 oxide glasses and dense films.", "g_per_cm3": 2.67}, "thermal_conductivity": {"method": "Calculated by the harmonic theory of Allen and Feldman, in r²SCAN+rVV10 without spin, by our plane-wave PAW DFT code. That relaxed the cell's atoms again at its volume, to 0.003 eV/Å, and found its force constants by perturbation theory, at 500 eV and Γ. They were interpolated to 4×4×4 wavevectors, with the long-ranged forces of the Born charges. A mode's diffusivity sums its couplings to the others by the heat flux, and we gave that sum's delta function a Gaussian's standard deviation of 1.5 meV, which is four spacings of the lower half of the modes. The modes have Bose–Einstein statistics, and the structure is frozen at every temperature. Anharmonicity, the long free paths of sound waves, any electrons' heat and a film's interfaces are left out.", "known_error": "It usually reads low, and it failed its check on films. For about 55 bulk oxide glasses at room temperature, it gave a median 0.8 of the measured value, and 0.65 to 1.1 for eight in ten. About a quarter of those were measured as diffusivities, which we multiplied by our own heat capacities. For 19 oxide and nitride films the median was 0.8 too, but that range was 0.5 to 1.6, and it predicted the changes between one laboratory's films no better than assuming none. In–Zn and In–Ga–Zn oxides read 0.45 to 0.75, and no oxide of Hf or Zr could be checked. Other temperatures are nearly unchecked, and the cold values can be much lower still, as Si₃N₄'s was at 100 K.", "at_300_k_w_per_m_k": 0.674, "along_x_y_and_z_at_300_k_w_per_m_k": [0.609, 0.73, 0.683], "by_temperature_w_per_m_k": {"100 K": 0.382, "150 K": 0.497, "200 K": 0.575, "250 K": 0.631, "300 K": 0.674, "400 K": 0.735, "500 K": 0.775, "600 K": 0.802}}, "dielectric_response": {"method": "Perturbation theory in r²SCAN+rVV10 by our DFT code, on a shifted 2×2×2 mesh, with the ions' part from the harmonic modes at Γ. One soft mode can dominate that part in a cell.", "known_error": "These weren't themselves checked against measurements. In 356 oxide cells both constants were a median 2% above those of a method in VASP, whose static constant erred by about 25% against measured oxides. That one was 1.6 to 1.8 times too high for five of nine films with much La or Zr, and only 0.4 to 0.6 of the four highest measured constants, those of Nb₂O₅, SrTa₂O₆, LaLuO₃ and a bismuth borate.", "electronic_dielectric_constant": 2.32, "static_dielectric_constant": 4.72, "mean_born_charges_e": {"Ga": 2.69, "O": -1.63, "Si": 3.18}}, "run_times": ["r²SCAN+rVV10 relaxation, perturbation theory with a field and Allen–Feldman sums in our DFT code (98 atoms): 451 s on 16 vCPUs (AMD EPYC)."]}